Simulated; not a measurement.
{"step": "hfac* + HCOOH* → Hhfac* + HCOO*", "abbreviations": {"Hhfac": "hexafluoroacetylacetone (enol), C5H2O2F6", "hfac": "hexafluoroacetylacetonate, C5HO2F6"}, "face": "Ir(211)", "about": "Part of a network of reactions for the thermal atomic layer deposition of Ir on itself. The slab was cut from the crystal at rev-vdW-DF2's lattice (a = 3.859 Å), and is 8.5 Å thick, with its lowest 50% of atoms held. It has (111) terraces three atoms wide, between (100) steps. In rev-vdW-DF2's tests of this slab with Cl, CO and an adatom, a finer k-mesh than the energies' moved an energy of adsorption by up to 0.008 eV (0.4%), a wider cell (where the site was the same) by 0.009 eV (0.5%), and more held layers by 0.02 eV (1.2%), where the percentages are of those energies' mean size.", "method": "Plane-wave PAW DFT in our DFT code. rev-vdW-DF2 made the structures and vibrations, from starts that learned potentials proposed, and r²SCAN+rVV10, optB88-vdW and RPBE are single points on those structures. optB88-vdW is close kin to rev-vdW-DF2, so their agreement shows little, and RPBE has no dispersion, so it binds large fragments too weakly. A star marks what is adsorbed. Each fragment is alone in its cell on a clean face, where a film that grows is crowded and rough. Energies are electronic, with no zero-point energy unless they say so. The slab is Ir120, with its lowest 60 atoms held, in a cell of 1.82 nm² by 27.5 Å, with a dipole correction. Its k-mesh is 2×2 shifted for structures and 2×2 shifted for energies, which are extrapolated from a Gaussian smearing of 0.2 eV. Each energy had a search for lower electronic states. rev-vdW-DF2's also tested for a magnet, and the other methods have spin only where it found one. Wavenumbers are with the slab held still, so by the reduced mass the stretch of a bond to one of its atoms is too low, by up to about half where that atom is much the lighter. Reactants and products are each at their lowest found, and apart, from runs that aren't among those timed here. Atoms count as bonded within 1.22 times the sum of their covalent radii plus 0.1 Å, and hollows of different stacking aren't told apart.", "search": "The learned potential PET-MAD began 18 scans and 40 guesses with the bonds half made, and refined the lowest, which it also tried at 24 other places. Another learned potential climbed from 32 copies of the lowest tops. DFT tried 1 of the lowest paths, and a lower one may exist. Moves between sites and conformers are taken to be faster than the step. One calculator jumped between all these structures, which is the likely cause of any warning on its trajectory's energy.", "known_errors": ["Against 15 barriers of small molecules on Ru, Rh, Ir and NiAl, derived from measurements (three are those of functionals that match molecular beams, one of them RPBE), the mean absolute error was 0.41 eV (46% of the mean size) in rev-vdW-DF2, 0.50 (55%) in r²SCAN+rVV10, 0.35 (39%) in optB88-vdW and 0.16 (18%) in RPBE. On average rev-vdW-DF2 put the 7 from the gas 0.56 eV (77%) too low, the 5 splittings on the surface 0.29 eV (31%) too low and the 3 recombinations 0.28 eV (22%) too high. In rev-vdW-DF2, 29 differences between them of over 0.2 eV (0.87 on average) were 58% off, and 86% had the right sign. So rev-vdW-DF2 missed our pass mark (0.2 eV and 25%, with differences under 50% off and 85% right in sign). RPBE met it. Trends between faces are barely tested. No measured case had a halogen, a precursor or a large ligand, or was on Mo or a silicide.", "A random 162 steps were searched again on PET-MAD alone, about three times as hard and from another seed. In rev-vdW-DF2 its top was over 0.1 eV lower (about 14% of a typical barrier) in 24, and that much higher in 11. Only 10 of the lower ones were converged saddles that lead to the products, and those were at most 0.5 eV lower.", "As a test of the program alone, VASP made r²SCAN+rVV10 single points on the same structures for 1099 steps of smaller fragments without spin. Its barriers differed from our DFT code's by a mean 0.004 eV (0.6% of their mean size), and by at most 0.03."], "outcome": "The top is a saddle that was converged on DFT's forces, with a negative curvature along its mode. DFT relaxations from its two sides gave the structures before and after it. Those could stop at 0.05 eV/Å, so either may be a shelf and no true minimum.", "top_above_the_reactants_eV": {"rev-vdW-DF2": 0.41, "r²SCAN+rVV10": 0.4, "optB88-vdW": 0.36, "RPBE": 0.5, "range": "0.14 eV, 34% of their mean size (0.05 eV without RPBE)"}, "reaction_energy_eV": {"rev-vdW-DF2": -0.79, "r²SCAN+rVV10": -0.95, "optB88-vdW": -0.79, "RPBE": -0.58, "range": "0.37 eV, 48% of their mean size (0.16 eV without RPBE)", "signs": "agree"}, "rates": {"about": "By transition-state theory, at kT/h over the highest in free energy of the top and the two sides, with no tunnelling, diffusion or count of equivalent paths. Where two fragments meet, a constant is per site, and is to be multiplied by both coverages. The adsorbate's atoms vibrate harmonically on a rigid slab, with imaginary modes and those under 50 cm⁻¹ raised to that, which understates the entropy of what is loosely bound.", "°C": [200, 300, 400], "forward": {"rev-vdW-DF2_zero_point_change_to_the_top_eV": 0.01, "rev-vdW-DF2_prefactor_over_the_top_at_300_°C_per_s": "7.8e+11", "log10_rate_constant_per_s": {"rev-vdW-DF2": [7.4, 8.2, 8.8], "r²SCAN+rVV10": [7.5, 8.3, 8.8], "optB88-vdW": [8.0, 8.7, 9.1], "RPBE": [6.5, 7.4, 8.1], "range": [1.5, 1.3, 1.0], "range_without_RPBE": [0.6, 0.5, 0.3]}}, "backward": {"rev-vdW-DF2_zero_point_change_to_the_top_eV": -0.04, "rev-vdW-DF2_prefactor_over_the_top_at_300_°C_per_s": "6.5e+12", "log10_rate_constant_per_s": {"rev-vdW-DF2": [0.4, 2.6, 4.1], "r²SCAN+rVV10": [-1.2, 1.3, 3.0], "optB88-vdW": [1.0, 3.1, 4.5], "RPBE": [1.7, 3.6, 5.0], "range": [2.9, 2.3, 2.0], "range_without_RPBE": [2.2, 1.8, 1.5]}}}, "in_rev-vdW-DF2": {"apart": {"hfac*": "O to 1 Ir (×2); C to 1 Ir (×2)", "HCOOH*": "O to 1 Ir", "HCOO*": "O to 1 Ir (×2)", "Hhfac*": "O to 1 Ir; C to 1 Ir (×3)"}, "along_the_path": {"before": {"eV_against_the_top_on_the_structures_mesh": -0.37, "parting_O18–H19_Å": 1.02, "forming_O6–H19_Å": 1.57, "bonded": "O to 1 Ir (×3); C to 1 Ir (×2)"}, "top": {"eV_against_the_top_on_the_structures_mesh": 0.0, "parting_O18–H19_Å": 1.63, "forming_O6–H19_Å": 1.01, "bonded": "O to 1 Ir (×3); C to 1 Ir (×2)"}, "after": {"eV_against_the_top_on_the_structures_mesh": -0.53, "parting_O18–H19_Å": 1.7, "forming_O6–H19_Å": 0.99, "bonded": "O to 1 Ir (×3); C to 1 Ir (×2)"}}, "at_the_top": {"bonds_to_the_slab_Å": {"O1–Ir(s)": [2.08], "C3–Ir(s)": [2.15], "C5–Ir(s)": [2.06], "O6–Ir(s)": [2.31], "O15–Ir(s)": [2.06]}, "own_bonds_Å": {"O1–C2": 1.25, "C2–C3": 1.46, "C3–C5": 1.48, "C5–O6": 1.42, "C5–C7": 1.53, "C7–F8": 1.35, "C7–F9": 1.37, "C7–F10": 1.35, "C2–C11": 1.54, "C11–F12": 1.34, "C11–F13": 1.36, "C11–F14": 1.35, "O15–C16": 1.28, "C16–O18": 1.25}, "bader_charge_e": -0.96, "bader_charges_e": {"O1": -1.03, "C2": 0.86, "C3": -0.11, "C5": 0.41, "O6": -1.04, "C7": 1.77, "F8": -0.64, "F9": -0.61, "F10": -0.64, "C11": 1.78, "F12": -0.62, "F13": -0.61, "F14": -0.62, "O15": -1.07, "C16": 1.59, "O18": -1.17}, "work_function_eV": {"clean": 5.53, "with_it": 5.34}, "d_band_centre_of_the_bonded_atoms_when_clean_eV": -1.91, "largest_move_of_a_slab_atom_Å": 0.07, "wavenumbers_cm-1": "46i 20 24 49 54 61 65 92 97 131 150 156 182 191 228 240 263 275 306 332 366 374 413 448 466 487 493 541 564 604 675 690 704 725 729 778 826 898 978 982 1047 1056 1076 1108 1131 1139 1177 1213 1275 1285 1325 1350 1496 1516 2918 3003 3035", "structure_Å": "O1 0.00 0.00 2.08; C2 -0.12 -1.11 2.65; C3 0.34 -2.40 2.15; H4 -0.25 -3.25 2.53; C5 1.76 -2.72 1.89; O6 2.14 -4.08 1.99; C7 2.87 -1.88 2.52; F8 4.10 -2.29 2.14; F9 2.82 -2.03 3.88; F10 2.76 -0.57 2.26; C11 -0.93 -1.12 3.95; F12 -1.13 0.12 4.43; F13 -2.14 -1.68 3.71; F14 -0.32 -1.86 4.90; O15 1.82 -7.94 2.10; C16 1.23 -7.12 2.89; H17 1.21 -7.47 3.94; O18 0.69 -6.03 2.59; H19 1.53 -4.63 2.58; Ir(s) 0.29 0.29 0.05; Ir(s) 0.85 -2.39 0.07; Ir(s) 1.41 -5.08 0.05; Ir(s) 1.93 -7.77 0.05"}}, "notes": ["Whatever has over nine atoms other than H is in a wider cell than the rest. Each energy is taken against its own cell's clean slab."], "run_times": ["a search for a fragment's poses with the learned potential PET-MAD (134 atoms): 1,487 s on 16 vCPUs (AMD EPYC).", "a search for a step's saddles with the learned potential PET-MAD (139 atoms): 1,860 s on 16 vCPUs (AMD EPYC).", "rev-vdW-DF2 search for a saddle and its ends in our DFT code, with the learned potential PET-MAD choosing the steps, 2 runs (139 atoms): 444 to 2,706 s each on 16 vCPUs (AMD EPYC, Intel Xeon).", "rev-vdW-DF2 relaxation of a slab in our DFT code (120 atoms): 117 s on 16 vCPUs (AMD EPYC).", "rev-vdW-DF2 single point on a slab in our DFT code, with a search for lower electronic states, 3 runs (120 to 139 atoms): 104 to 699 s each on 16 vCPUs (AMD EPYC).", "r²SCAN+rVV10 single point on a slab in our DFT code, with a search for lower electronic states, 2 runs (120 to 139 atoms): 311 to 584 s each on 16 vCPUs (AMD EPYC, Intel Xeon).", "optB88-vdW single point on a slab in our DFT code, with a search for lower electronic states, 2 runs (120 to 139 atoms): 120 to 249 s each on 16 vCPUs (AMD EPYC).", "RPBE single point on a slab in our DFT code, with a search for lower electronic states, 2 runs (120 to 139 atoms): 76 to 82 s each on 16 vCPUs (AMD EPYC).", "searches for saddles and their ends with a learned potential, and not DFT (139 atoms): 39 s on one shared H100.", "rev-vdW-DF2 force constants of an adsorbate by finite differences in our DFT code, 4 runs (139 atoms): 1,300 to 1,701 s each on 16 vCPUs (AMD EPYC)."]}